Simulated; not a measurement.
{"material": "amorphous Al₂Si₂O₇ on Ge", "family": "amorphous insulators on silicon, germanium and other cubic channels", "design": {"channel": "Ge", "host": "Al", "guest": "Si", "share": 0.5, "nitrogen": 0}, "what": "one cell of amorphous Al₂Si₂O₇", "formula": "Al22O77Si22", "method": "Quenched from the melt with the learned potential PET-MAD, which also gave the vibrations, and relaxed with its cell in r²SCAN (our DFT code). The gap with vibrations is from one snapshot, so its difference from the gap at rest is noisy. A gap is at Γ. It passes over one filled level for every 20 anions, and up to as many empty ones that are spread over fewer than ten atoms. The optical permittivity is from r²SCAN in VASP.", "check_against_measurements": {"summary": "This method failed its check, against internal photoemission from one group on 12 channels and photoemission from seven groups on silicon. Between channels, a change in the insulator's conduction edge over the channel's valence edge was 0.68 eV off (root mean square), where 0.5 was allowed and predicting no change gives 0.70. A change of insulator was 0.69 eV off for electrons, against 0.64, and 0.87 for holes, against 0.92. Without silica, both were about twice as far off as predicting no change. Against internal photoemission, the conduction edges of insulators other than silica lay 0.5 eV too low on silicon, on average, and 0.5 eV too high on germanium. Barriers for holes were 0.7 eV too high on average, and Al₂O₃'s and HfO₂'s on silicon 0.9 to 2.3 eV too high. Nine of the alloy channels weren't compared, SiGe among them. The channel's gap, which the barrier for electrons subtracts, is unchecked, as are the density, the permittivity and the bonds.", "properties": {}}, "caveats": ["By our own rule, a cell is partly crystallised if its cations' strongest Bragg peak is over half a perfect crystal's. Glassy ones have 0.15 to 0.4 of it, and some lie between.", "The hybrid's gaps of these glasses can miss those of real films by about 2 eV either way. Silica's is 9.9 eV against a measured 8.9 (Afanas'ev and Stesmans, 2000)."], "quench_ps": 13.8, "partly_crystallised": false, "density_g_cm3": 2.507, "optical_permittivity_zz": 2.336, "gap_ev": {"r2scan": 5.024, "hse06": 6.137, "dielectric_dependent_pbe0": 8.743, "dielectric_dependent_pbe0_with_vibrations": 8.454}, "cations": {"Al": {"anions_around": 4.318, "median_bond_angstrom": 1.792}, "Si": {"anions_around": 4.045, "median_bond_angstrom": 1.622}}, "largest_force_left_ev_angstrom": 0.033, "structure_from_learned_potential": {"lattice_angstrom": [[11.803, 0.0, 0.0], [0.0, 11.803, 0.0], [0.0, 0.0, 11.803]], "sites_fractional": [["O", 0.1156, 0.4632, 0.6664], ["O", 0.3762, 0.6022, 0.2198], ["O", 0.5454, 0.4663, 0.1972], ["O", 0.4542, 0.8989, 0.8343], ["O", 0.0601, 0.8923, 0.0791], ["O", 0.3458, 0.4019, 0.1213], ["O", 0.2331, 0.993, 0.4362], ["Si", 0.1996, 0.8617, 0.389], ["O", 0.643, 0.6414, 0.0984], ["O", 0.2216, 0.0183, 0.9764], ["O", 0.8066, 0.6466, 0.3369], ["O", 0.6249, 0.1025, 0.1844], ["O", 0.5128, 0.5118, 0.8629], ["O", 0.5805, 0.1395, 0.4216], ["Al", 0.4466, 0.8806, 0.3112], ["O", 0.3755, 0.4086, 0.3372], ["Si", 0.5241, 0.0543, 0.5052], ["Al", 0.6633, 0.1804, 0.3072], ["O", 0.0161, 0.7072, 0.6796], ["Si", 0.207, 0.688, 0.9467], ["O", 0.019, 0.0751, 0.3404], ["Si", 0.8625, 0.5966, 0.2185], ["Si", 0.3736, 0.2862, 0.0543], ["Al", 0.8873, 0.6182, 0.6919], ["Si", 0.6512, 0.5078, 0.1193], ["O", 0.7393, 0.0748, 0.8061], ["Al", 0.6745, 0.4285, 0.4037], ["O", 0.1567, 0.6495, 0.2907], ["O", 0.4981, 0.9256, 0.4466], ["Al", 0.9044, 0.9083, 0.5712], ["Al", 0.9725, 0.7829, 0.8271], ["Al", 0.7519, 0.0505, 0.6524], ["O", 0.1493, 0.4315, 0.3429], ["O", 0.0345, 0.5904, 0.4622], ["Si", 0.0074, 0.4004, 0.7228], ["O", 0.2588, 0.8061, 0.8736], ["Al", 0.3842, 0.5518, 0.812], ["O", 0.4643, 0.7185, 0.4985], ["O", 0.6689, 0.7596, 0.4587], ["O", 0.41, 0.0891, 0.567], ["Si", 0.0798, 0.0105, 0.7246], ["O", 0.8636, 0.2407, 0.4422], ["Al", 0.0356, 0.9713, 0.2121], ["O", 0.7429, 0.4015, 0.5292], ["O", 0.7609, 0.2078, 0.648], ["Al", 0.1647, 0.1094, 0.3339], ["O", 0.4322, 0.1905, 0.1345], ["O", 0.5033, 0.8107, 0.0382], ["O", 0.0481, 0.1625, 0.9901], ["Si", 0.5342, 0.9037, 0.946], ["Al", 0.2902, 0.0088, 0.5867], ["O", 0.2684, 0.5799, 0.9011], ["Al", 0.1451, 0.8963, 0.9554], ["Al", 0.2664, 0.6952, 0.2106], ["O", 0.6709, 0.322, 0.3107], ["O", 0.1501, 0.0832, 0.1793], ["O", 0.888, 0.6963, 0.1297], ["O", 0.4563, 0.3142, 0.9506], ["Si", 0.502, 0.0738, 0.1302], ["O", 0.5936, 0.5524, 0.403], ["O", 0.2342, 0.7309, 0.0722], ["Al", 0.3378, 0.7196, 0.5808], ["Si", 0.5612, 0.6809, 0.4043], ["O", 0.8642, 0.2481, 0.8848], ["O", 0.3848, 0.6905, 0.7335], ["O", 0.6173, 0.9961, 0.5944], ["O", 0.206, 0.0521, 0.6964], ["Si", 0.1709, 0.1252, 0.0428], ["Al", 0.5833, 0.844, 0.5596], ["O", 0.7796, 0.0512, 0.0473], ["O", 0.6335, 0.3166, 0.821], ["O", 0.8896, 0.9346, 0.1875], ["O", 0.7733, 0.4972, 0.1841], ["O", 0.3093, 0.817, 0.3106], ["Si", 0.4112, 0.472, 0.2192], ["O", 0.2649, 0.3763, 0.5238], ["O", 0.8934, 0.8078, 0.468], ["Al", 0.7211, 0.8057, 0.7686], ["O", 0.2438, 0.6012, 0.58], ["Si", 0.5637, 0.3934, 0.9079], ["O", 0.8095, 0.6275, 0.5688], ["O", 0.3353, 0.8668, 0.6476], ["Si", 0.8269, 0.2981, 0.5589], ["O", 0.4408, 0.9827, 0.2111], ["O", 0.8092, 0.9054, 0.6899], ["O", 0.0004, 0.1093, 0.7763], ["Si", 0.2449, 0.4644, 0.624], ["O", 0.9206, 0.4961, 0.7616], ["Si", 0.7595, 0.003, 0.1743], ["O", 0.0367, 0.9512, 0.6103], ["O", 0.9427, 0.3273, 0.6264], ["Al", 0.7447, 0.2273, 0.8039], ["O", 0.5236, 0.0287, 0.0013], ["Si", 0.2568, 0.3602, 0.3882], ["O", 0.2371, 0.2282, 0.363], ["O", 0.5327, 0.7551, 0.2875], ["O", 0.0695, 0.908, 0.8206], ["O", 0.0604, 0.3196, 0.8209], ["O", 0.074, 0.7204, 0.9243], ["O", 0.1985, 0.7813, 0.5021], ["O", 0.8353, 0.7125, 0.7959], ["O", 0.6829, 0.8877, 0.176], ["Al", 0.9219, 0.829, 0.0785], ["Al", 0.5998, 0.7701, 0.1429], ["Si", 0.9929, 0.2109, 0.8724], ["Al", 0.7803, 0.9838, 0.9199], ["O", 0.6649, 0.8818, 0.8935], ["Al", 0.8874, 0.1047, 0.4015], ["O", 0.9745, 0.5277, 0.2542], ["O", 0.0963, 0.8744, 0.3075], ["Si", 0.3611, 0.8199, 0.7795], ["O", 0.3418, 0.4536, 0.7141], ["O", 0.7855, 0.0842, 0.2922], ["O", 0.8381, 0.0317, 0.5224], ["Si", 0.0795, 0.5497, 0.3385], ["Al", 0.1033, 0.67, 0.5618], ["O", 0.6502, 0.426, 0.0108], ["O", 0.8845, 0.8699, 0.9355], ["Si", 0.8071, 0.705, 0.4592], ["O", 0.2509, 0.2333, 0.0252], ["O", 0.607, 0.7783, 0.685]]}, "structure_after_r2scan": {"lattice_angstrom": [[11.94, -0.01, 0.1], [-0.01, 11.9, 0.326], [0.1, 0.326, 11.402]], "sites_fractional": [["O", 0.1113, 0.482, 0.6658], ["O", 0.3616, 0.6025, 0.2038], ["O", 0.5346, 0.477, 0.1945], ["O", 0.4525, 0.8961, 0.8296], ["O", 0.0547, 0.8949, 0.0831], ["O", 0.3465, 0.3967, 0.1177], ["O", 0.2325, 0.9883, 0.4343], ["Si", 0.1961, 0.8579, 0.3961], ["O", 0.648, 0.6495, 0.0892], ["O", 0.2295, 0.0149, 0.9746], ["O", 0.8094, 0.6555, 0.3467], ["O", 0.6257, 0.0963, 0.174], ["O", 0.5171, 0.5145, 0.8597], ["O", 0.5774, 0.1355, 0.4089], ["Al", 0.4435, 0.8714, 0.3143], ["O", 0.3622, 0.4116, 0.3401], ["Si", 0.5222, 0.0503, 0.4999], ["Al", 0.6607, 0.181, 0.2918], ["O", 0.0157, 0.7003, 0.6909], ["Si", 0.2055, 0.6878, 0.9486], ["O", 0.0197, 0.0723, 0.3372], ["Si", 0.8584, 0.6014, 0.2299], ["Si", 0.3799, 0.2842, 0.0532], ["Al", 0.8856, 0.6166, 0.7081], ["Si", 0.6451, 0.5174, 0.1199], ["O", 0.7356, 0.0847, 0.8007], ["Al", 0.6898, 0.4386, 0.3641], ["O", 0.1448, 0.6449, 0.2767], ["O", 0.4981, 0.9206, 0.4484], ["Al", 0.9003, 0.9142, 0.5748], ["Al", 0.975, 0.7774, 0.8367], ["Al", 0.7482, 0.0588, 0.6463], ["O", 0.1404, 0.4312, 0.3563], ["O", 0.0315, 0.5939, 0.4673], ["Si", 0.0054, 0.403, 0.7177], ["O", 0.2552, 0.8019, 0.8628], ["Al", 0.383, 0.5485, 0.8232], ["O", 0.4622, 0.7103, 0.499], ["O", 0.6646, 0.7566, 0.4629], ["O", 0.4093, 0.0866, 0.5613], ["Si", 0.0808, 0.0023, 0.7275], ["O", 0.884, 0.2471, 0.426], ["Al", 0.034, 0.9698, 0.2169], ["O", 0.763, 0.4127, 0.4923], ["O", 0.7676, 0.2194, 0.6336], ["Al", 0.1645, 0.1081, 0.3337], ["O", 0.4343, 0.1869, 0.14], ["O", 0.5001, 0.8149, 0.0433], ["O", 0.0588, 0.1604, 0.9871], ["Si", 0.5314, 0.9077, 0.9428], ["Al", 0.2922, 0.0053, 0.5841], ["O", 0.2778, 0.5814, 0.9257], ["Al", 0.1567, 0.8908, 0.9699], ["Al", 0.2596, 0.7016, 0.2094], ["O", 0.6663, 0.32, 0.2933], ["O", 0.1594, 0.0789, 0.1792], ["O", 0.8842, 0.697, 0.13], ["O", 0.4722, 0.3152, 0.9528], ["Si", 0.5014, 0.0708, 0.1264], ["O", 0.5976, 0.5507, 0.3991], ["O", 0.2285, 0.7571, 0.0668], ["Al", 0.3357, 0.7155, 0.579], ["Si", 0.5621, 0.6755, 0.4087], ["O", 0.8733, 0.2453, 0.8754], ["O", 0.3829, 0.6858, 0.7353], ["O", 0.6172, 0.996, 0.5924], ["O", 0.2058, 0.0428, 0.6951], ["Si", 0.1814, 0.1223, 0.0373], ["Al", 0.5858, 0.8435, 0.5637], ["O", 0.7864, 0.0528, 0.0389], ["O", 0.6505, 0.3301, 0.8195], ["O", 0.8875, 0.9355, 0.1956], ["O", 0.7538, 0.5078, 0.2142], ["O", 0.3045, 0.8117, 0.3145], ["Si", 0.4002, 0.4744, 0.2148], ["O", 0.2591, 0.3664, 0.5397], ["O", 0.88, 0.8158, 0.4757], ["Al", 0.7228, 0.8036, 0.7776], ["O", 0.2538, 0.5917, 0.5745], ["Si", 0.5758, 0.3993, 0.9074], ["O", 0.8044, 0.6284, 0.5858], ["O", 0.342, 0.8641, 0.6384], ["Si", 0.8383, 0.3091, 0.5375], ["O", 0.44, 0.9776, 0.211], ["O", 0.8049, 0.9118, 0.698], ["O", 0.0035, 0.1026, 0.7747], ["Si", 0.2446, 0.4604, 0.6333], ["O", 0.9177, 0.4874, 0.7712], ["Si", 0.7603, 0.0044, 0.1717], ["O", 0.0326, 0.9479, 0.6133], ["O", 0.948, 0.3423, 0.6114], ["Al", 0.7532, 0.2346, 0.7948], ["O", 0.5175, 0.0323, 0.9919], ["Si", 0.2472, 0.3575, 0.3983], ["O", 0.2264, 0.228, 0.3713], ["O", 0.531, 0.7516, 0.2863], ["O", 0.0726, 0.9008, 0.8321], ["O", 0.0683, 0.3127, 0.8054], ["O", 0.0727, 0.7019, 0.9302], ["O", 0.1957, 0.7734, 0.5135], ["O", 0.8358, 0.7109, 0.8099], ["O", 0.687, 0.8871, 0.1739], ["Al", 0.9172, 0.8348, 0.0851], ["Al", 0.6033, 0.7735, 0.142], ["Si", 0.9999, 0.205, 0.8653], ["Al", 0.7811, 0.9846, 0.912], ["O", 0.6628, 0.8869, 0.8956], ["Al", 0.8887, 0.1114, 0.3912], ["O", 0.9631, 0.5225, 0.2637], ["O", 0.092, 0.8689, 0.3162], ["Si", 0.3639, 0.8157, 0.7753], ["O", 0.328, 0.4478, 0.7378], ["O", 0.7855, 0.0911, 0.2838], ["O", 0.8379, 0.039, 0.5196], ["Si", 0.0715, 0.5484, 0.3427], ["Al", 0.105, 0.6489, 0.5781], ["O", 0.6584, 0.4357, 0.0137], ["O", 0.8811, 0.8701, 0.9367], ["Si", 0.8015, 0.709, 0.4713], ["O", 0.263, 0.2294, 0.0144], ["O", 0.6099, 0.7755, 0.6944]]}, "run_times": ["r²SCAN and HSE06 on the channel's crystal in our DFT code (8 atoms): 44 s on 16 vCPUs (Intel Xeon).", "melt, quench and vibrations of the glass with PET-MAD, 6 runs (121 atoms): 1,973 to 2,787 s each on 4 vCPUs (AMD EPYC).", "r²SCAN relaxation of the glass in our DFT code, 6 runs (121 atoms): 88 to 274 s each on 16 vCPUs (AMD EPYC).", "levels of the glass in our DFT code, once with HSE06 and twice with dielectric-dependent PBE0, 6 runs (121 atoms): 221 to 248 s each on 16 vCPUs (AMD EPYC).", "melt and quench of the insulator on the channel with PET-MAD, 10 runs (247 atoms): 1,041 to 1,520 s each on 16 vCPUs (AMD EPYC, Intel Xeon).", "r²SCAN relaxation of the stack in our DFT code, 10 runs (247 atoms): 175 to 383 s each on 16 vCPUs (AMD EPYC, Intel Xeon)."]}